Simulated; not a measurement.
{"subject": "A step of wet etching: the Si–Sn bond of SiH₃–SnH₃, attacked in water by peracetic acid, as an oxidant, with 3 further water molecules", "context": "The cluster is a free molecule that stands for one site of SiGeSn, with no lattice to hold it. The etchant is met in mixtures of HF, H₂O₂ and acetic acid. Clusters and etchants are crossed systematically, so this needn't be a workable etch, and one step's rate isn't a film's etch rate.", "cluster_smiles": "[SiH3:1][SnH3:2]", "etchant_smiles": "[OH:3][O:4]C(C)=O", "numbered_atoms": "1 is the centre, 2 leaves it, and 3 or an atom like it attacks, and parts from 4. Protons on N, O, S and halogens are free to move, so the names are of the starting forms.", "total_charge": 0, "method": {"search": "A learned potential (OrbMol-v2), with a correction for the solvent that we fitted to DFT, searched at random for the complexes, intermediates and saddles, with protons passing directly or by way of the other molecules. It kept only paths on which the named etchant breaks the named bond, though a water may bind the centre too, and which leave the cluster's other bonds whole. So an attack by another of the molecules, on another bond or on a capping group may be faster. Most of that search ran on a quicker network that we taught to copy the potential, which then refined the lowest. All structures are closed shells, so no path by way of radicals, or of the solid's own electrons and holes, was searched.", "structures_and_vibrations": "B3LYP-D4 in PySCF, in a C-PCM continuum of water with SMD's radii (but at least 2 Å for metals), then converged the lowest candidates, followed each saddle downhill to both its ends by relaxations in short steps, and gave the vibrations, by differences of its forces. Its basis is def2-SVP on H to F, and def2-TZVP on heavier atoms without the main groups' f functions, with diffuse functions on N, chalcogens and halogens. Every structure, vibration and energy here is from DFT or beyond. ", "energies": "Final energies are single points by PySCF, in the def2-TZVPD basis with density fitting, in SMD's continuum of water at 25 °C, with SMD18's radii for Br and I and at least 2 Å for each metal. Elements past Kr have def2's scalar-relativistic core potentials, and there is no other relativity, no spin–orbit coupling and no counterpoise correction. The second continuum is C-PCM, with 1.2 times the van der Waals radii (1.32 Å for H, and at least 2.4 Å for metals) and no surface tensions. The values in a vacuum are on the same structures. There most ions with two or more negative charges don't bind their last electrons, which only the basis holds in. CCSD(T) is a composite estimate of its basis limit in a vacuum, with ωB97M-V's solvation energy added: Hartree–Fock in quadruple zeta, MP2's correlation extrapolated from triple and quadruple zeta (both by PySCF), and Psi4's DLPNO-CCSD(T) less its local MP2 in triple zeta, with its normal cut-offs, but for a tight one on pairs and looser ones on triples. The bases are jun-cc-pV(n+d)Z for H, B to F and Al to Cl, cc-pwCVnZ for the d block, and aug-cc-pwCVnZ less its highest diffuse shell for the heavier p block, with core potentials from Cu on. The d block's outer cores and the heavier p block's d shells are correlated, and other cores are frozen. On 14 small reactions of ours, the local approximation was 0.014 eV (0.6% of their mean size) from canonical CCSD(T) on average, and at most 0.04 eV (3%), and bound every complex a little too weakly.", "charges_and_bond_orders": "Charges, Wiberg's bond orders (both in intrinsic atomic orbitals) and frontier levels are ωB97M-V's in SMD. Atoms are numbered by their lines in that point's own structure, and angles are in degrees.", "free_energies": "A free energy adds to each method's energy the zero-point and thermal terms of a rigid rotor and harmonic oscillator, with Grimme's free-rotor entropy for soft modes, at 1 mol/L. Each state is the lowest arrangement that was found for it, with no symmetry number or entropy of conformers, so values are for one bond. Changes of conformer and of hydrogen bonds, the moves of protons away from an intermediate's centre or within the reactants' and products' complexes, and a metal's uptake of water are all taken to be fast.", "barriers_and_rates": "The barrier is the largest rise in free energy along the path, from the separate reactants, their complex, or any intermediate that is reached before that rise's top. B3LYP-D4, with estimated thermal terms, judges which minima off the path are so reached. But where such a minimum seemed deep enough to raise the barrier, and its way in lay within about 30 kJ/mol of that top, ωB97M-V at 25 °C settles it for all methods. Every method's barrier is along the path that is lowest by ωB97M-V, which needn't be its own lowest. Rates are Eyring's, with no tunnelling or recrossing. The continuum is that of pure water at 25 °C at every temperature, which is a rough stand-in for a hot or concentrated bath, and its own entropy is counted in the energy. Bringing molecules together costs a gas's entropy here, so a barrier from the separate reactants probably grows too fast with temperature, by roughly 15 kJ/mol in 100 K, and these rates give no reliable activation energy."}, "known_errors": "These calculations missed their check against measurements, in every method. On 31 measured rates of molecules in water, ωB97M-V's barriers are 13 kJ/mol (17%) off on average, which is over a hundredfold in rate. It orders 49 of 53 clearly different pairs of molecules' rates rightly, but its differences are about as far off as the measured ones are large. Against 19 etch rates of Si, Ge and their compounds, each taken as one site's barrier, it's 27 kJ/mol (30%) off, and orders only 16 of 21 clear pairs rightly, so it doesn't predict selectivities. Its 22 activation energies are 30 kJ/mol (51%) too low on average. No molecule tested an oxidation, fluoride's attack on Si, or any bond of Si or Ge but Si–O, and nothing tested HfO₂, ZrO₂, a low-k film or any III–V compound but AlN. In our oxidations by peroxides, ωB97M-V is on average 14 kJ/mol (about 12% of the barrier) above CCSD(T) at 100 highest saddles whose O–O is over 1.7 Å, by up to 49, but on average level with it at 292 shorter ones. So a barrier with a long O–O is probably too high, and its choice between two mechanisms with unlike O–O lengths is unreliable. The products' complex is the lowest oxidised form that was found, which may lie further steps beyond the last saddle. In our own tests, three new searches in place of the one, with an earlier and less thorough way of following them up, moved 102 barriers by 4 kJ/mol (6%) on average, 13 of them by over 10, and by at most 26. Converging and vibrating the structures again in a triple-zeta basis on every atom moved 21 smaller cases' barriers by 1.2 kJ/mol (1.4%) on average, and by at most 4. The forces leave out the grid's response. Adding it, on a finer grid, moved 34 structures' free energies by 0.3 kJ/mol on average (0.4% of a typical barrier), and by at most 3.", "separate_reactants": {"about": "The zero of every level is the cluster alone at 1 mol/L, and the etchant together with its waters at 1 mol/L, each in the continuum.", "cluster": {"centre": "Si1", "centre's_charge": 0.31, "centre's_neighbours": [{"atoms": "Si1–Sn2", "group": "SnH₃, which leaves", "length_ang": 2.578, "bond_order": 0.99, "charge": 0.55}, {"atoms": "Si1–H3", "group": "H", "length_ang": 1.486, "bond_order": 0.97, "charge": -0.13, "angle_from_the_leaving_atom": 110}, {"atoms": "Si1–H4", "group": "H", "length_ang": 1.486, "bond_order": 0.97, "charge": -0.13, "angle_from_the_leaving_atom": 110}, {"atoms": "Si1–H5", "group": "H", "length_ang": 1.486, "bond_order": 0.97, "charge": -0.13, "angle_from_the_leaving_atom": 110}], "highest_filled_eV": -9.664, "lowest_empty_eV": 0.976}, "etchant_with_its_waters": {"molecules": "C₂H₄O₃ + 3 H₂O", "highest_filled_eV": -11.032}}, "mechanism": "oxidation in several steps", "lowest_path_found": [{"point": "the reactants' complex", "molecules": "C₂H₄O₃ + SiSnH₆ + 3 H₂O", "free_energy_at_25_C_kJ_per_mol": {"ωB97M-V": 23.8, "PBE0-D3(BJ)": 24.1, "r²SCAN-D4": 25.4, "LC-ωPBE-D3(BJ)": 22.7, "ωB97M-V in C-PCM": 34.5}, "energy_without_thermal_terms_by_ωB97M-V_kJ_per_mol": -26.0, "centre": "Si1", "centre's_charge": 0.31, "centre's_neighbours": [{"atoms": "Si1–Sn2", "group": "SnH₃, which leaves", "length_ang": 2.576, "bond_order": 0.99, "charge": 0.52}, {"atoms": "Si1–H11", "group": "H", "length_ang": 1.483, "bond_order": 0.96, "charge": -0.13, "angle_from_the_leaving_atom": 112}, {"atoms": "Si1–H12", "group": "H", "length_ang": 1.485, "bond_order": 0.96, "charge": -0.13, "angle_from_the_leaving_atom": 111}, {"atoms": "Si1–H13", "group": "H", "length_ang": 1.488, "bond_order": 0.96, "charge": -0.13, "angle_from_the_leaving_atom": 109}], "imaginary_modes_counted_as_real_per_cm": ["66i"]}, {"point": "held point 1", "what": "No clearly lower saddle was found for this part, in which Si1–O3 forms. So B3LYP-D4 held that bond at a series of lengths, and relaxed each structure from its neighbour, starting from an arrangement that the learned potential had searched for. This is that scan's highest point.", "scan's_lengths_ang": [1.96, 2.12, 2.28, 2.44, 2.6], "scan's_B3LYP-D4_energies_above_a_minimum_with_the_bond_whole_kJ_per_mol": [3.6, 3.4, 3.2, 1.6, -0.7], "free_energy_at_25_C_kJ_per_mol": {"ωB97M-V": 96.5, "PBE0-D3(BJ)": 89.7, "r²SCAN-D4": 82.0, "LC-ωPBE-D3(BJ)": 103.0, "ωB97M-V in C-PCM": 108.9}, "energy_without_thermal_terms_by_ωB97M-V_kJ_per_mol": 40.3, "centre": "Si1", "centre's_charge": 0.49, "centre's_neighbours": [{"atoms": "Si1–Sn2", "group": "SnH₃, which leaves", "length_ang": 2.62, "bond_order": 0.89, "charge": 0.45}, {"atoms": "Si1–O3", "group": "O(O)", "length_ang": 1.963, "bond_order": 0.32, "charge": -0.54, "hydrogen_bonds_accepted": 1, "angle_from_the_leaving_atom": 81}, {"atoms": "Si1–H11", "group": "H", "length_ang": 1.493, "bond_order": 0.91, "charge": -0.18, "angle_from_the_leaving_atom": 123}, {"atoms": "Si1–H12", "group": "H", "length_ang": 1.492, "bond_order": 0.92, "charge": -0.17, "angle_from_the_leaving_atom": 120}, {"atoms": "Si1–H13", "group": "H", "length_ang": 1.542, "bond_order": 0.8, "charge": -0.26, "angle_from_the_leaving_atom": 91}]}, {"point": "intermediate 1", "what": "an adduct", "molecules": "SiSnC₂H₉O₃⁻ + H₃O⁺ + 2 H₂O", "free_energy_at_25_C_kJ_per_mol": {"ωB97M-V": 83.7, "PBE0-D3(BJ)": 80.5, "r²SCAN-D4": 73.5, "LC-ωPBE-D3(BJ)": 99.7, "ωB97M-V in C-PCM": 91.0}, "energy_without_thermal_terms_by_ωB97M-V_kJ_per_mol": 36.5, "centre": "Si1", "centre's_charge": 0.82, "centre's_neighbours": [{"atoms": "Si1–Sn2", "group": "SnH₃, which leaves", "length_ang": 3.107, "bond_order": 0.42, "charge": -0.0}, {"atoms": "Si1–O3", "group": "O(O)", "length_ang": 1.777, "bond_order": 0.51, "charge": -0.54, "hydrogen_bonds_accepted": 0, "angle_from_the_leaving_atom": 165}, {"atoms": "Si1–H11", "group": "H", "length_ang": 1.475, "bond_order": 0.91, "charge": -0.15, "angle_from_the_leaving_atom": 78}, {"atoms": "Si1–H12", "group": "H", "length_ang": 1.474, "bond_order": 0.93, "charge": -0.15, "angle_from_the_leaving_atom": 90}, {"atoms": "Si1–H13", "group": "H", "length_ang": 1.474, "bond_order": 0.91, "charge": -0.16, "angle_from_the_leaving_atom": 77}], "imaginary_modes_counted_as_real_per_cm": ["24i"]}, {"point": "saddle 1", "what": "Between the two ends of its descents, Sn2–O3 forms, Si1–Sn2 breaks, O3–O4 breaks and H17 moves from O8 to O7.", "unstable_mode_per_cm": "258i", "that_mode_mostly_changes": ["O3–O4", "Sn2–O3", "Si1–O3"], "free_energy_at_25_C_kJ_per_mol": {"ωB97M-V": 101.6, "PBE0-D3(BJ)": 95.1, "r²SCAN-D4": 77.4, "LC-ωPBE-D3(BJ)": 115.2, "ωB97M-V in C-PCM": 110.4}, "energy_without_thermal_terms_by_ωB97M-V_kJ_per_mol": 54.2, "centre": "Si1", "centre's_charge": 0.57, "centre's_neighbours": [{"atoms": "Si1–Sn2", "group": "SnH₃, which leaves", "length_ang": 2.665, "bond_order": 0.79, "charge": 0.4}, {"atoms": "Si1–O3", "group": "O(O)", "length_ang": 1.849, "bond_order": 0.42, "charge": -0.57, "hydrogen_bonds_accepted": 0, "angle_from_the_leaving_atom": 75}, {"atoms": "Si1–H11", "group": "H", "length_ang": 1.542, "bond_order": 0.79, "charge": -0.26, "angle_from_the_leaving_atom": 87}, {"atoms": "Si1–H12", "group": "H", "length_ang": 1.495, "bond_order": 0.91, "charge": -0.18, "angle_from_the_leaving_atom": 119}, {"atoms": "Si1–H13", "group": "H", "length_ang": 1.497, "bond_order": 0.9, "charge": -0.19, "angle_from_the_leaving_atom": 127}], "other_changing_bonds": [{"atoms": "Sn2–O3", "length_ang": 2.831, "bond_order": 0.12}, {"atoms": "O3–O4", "length_ang": 1.537, "bond_order": 0.84}, {"atoms": "O7–H17", "length_ang": 1.568, "bond_order": 0.16}]}, {"point": "the products' complex", "molecules": "C₂H₄O₂ + SiSnH₆O + 3 H₂O", "free_energy_at_25_C_kJ_per_mol": {"ωB97M-V": -406.1, "PBE0-D3(BJ)": -385.5, "r²SCAN-D4": -393.2, "LC-ωPBE-D3(BJ)": -404.2, "ωB97M-V in C-PCM": -392.7}, "energy_without_thermal_terms_by_ωB97M-V_kJ_per_mol": -463.8, "centre": "Si1", "centre's_charge": 1.01, "centre's_neighbours": [{"atoms": "Si1–Sn2", "group": "SnH₃(O), which leaves", "length_ang": 3.398, "bond_order": 0, "charge": 1.05}, {"atoms": "Si1–O3", "group": "O(Sn)", "length_ang": 1.638, "bond_order": 0.8, "charge": -1.02, "hydrogen_bonds_accepted": 1}, {"atoms": "Si1–H11", "group": "H", "length_ang": 1.489, "bond_order": 0.9, "charge": -0.19}, {"atoms": "Si1–H12", "group": "H", "length_ang": 1.486, "bond_order": 0.9, "charge": -0.19}, {"atoms": "Si1–H13", "group": "H", "length_ang": 1.484, "bond_order": 0.91, "charge": -0.17}]}], "barrier": {"at_25_C_kJ_per_mol": {"ωB97M-V": 101.6, "PBE0-D3(BJ)": 95.1, "r²SCAN-D4": 82.0, "LC-ωPBE-D3(BJ)": 115.2, "ωB97M-V in C-PCM": 110.4}, "range_over_the_methods_kJ_per_mol": 33.2, "that_range_as_percent_of_ωB97M-V's_barrier": 33, "by_ωB97M-V_it_runs": "from the separate reactants to saddle 1", "its_parts_by_ωB97M-V_kJ_per_mol": {"energy_in_a_vacuum": 107.7, "the_continuum": -53.4, "zero_point_energy": 0.0, "thermal_enthalpy": 1.2, "minus_T_times_entropy": 46.3}, "the_same_rise_by_the_structures'_B3LYP-D4_kJ_per_mol": 101.5}, "rates": [{"celsius": 25, "barrier_by_ωB97M-V_kJ_per_mol": 101.6, "log10_of_the_rate_per_second_with_1_mol_per_L_of_etchant": {"ωB97M-V": -5.0, "PBE0-D3(BJ)": -3.9, "r²SCAN-D4": -1.6, "LC-ωPBE-D3(BJ)": -7.4, "ωB97M-V in C-PCM": -6.5}, "log10_of_the_dilute_rate_constant_from_the_separate_reactants_by_ωB97M-V_L_per_mol_s": -5.0}, {"celsius": 80, "barrier_by_ωB97M-V_kJ_per_mol": 110.7, "log10_of_the_rate_per_second_with_1_mol_per_L_of_etchant": {"ωB97M-V": -3.5, "PBE0-D3(BJ)": -2.5, "r²SCAN-D4": -0.8, "LC-ωPBE-D3(BJ)": -5.5, "ωB97M-V in C-PCM": -4.8}}], "another_path": {"mechanism": "oxidation in one step", "points": ["the reactants' complex", {"point": "saddle 2", "what": "Between the two ends of its descents, Si1–O3 forms, Sn2–O3 forms, Si1–Sn2 breaks, O3–O4 breaks, H23 moves from O9 to O4 and H24 moves from O3 to O9.", "unstable_mode_per_cm": "398i", "that_mode_mostly_changes": ["O3–O4", "Sn2–O3", "Si1–O3"], "free_energy_at_25_C_kJ_per_mol": {"ωB97M-V": 107.1, "PBE0-D3(BJ)": 93.7, "r²SCAN-D4": 69.7, "LC-ωPBE-D3(BJ)": 122.1, "ωB97M-V in C-PCM": 117.1}, "energy_without_thermal_terms_by_ωB97M-V_kJ_per_mol": 55.5, "centre": "Si1", "centre's_charge": 0.57, "centre's_neighbours": [{"atoms": "Si1–Sn2", "group": "SnH₃, which leaves", "length_ang": 2.692, "bond_order": 0.76, "charge": 0.42}, {"atoms": "Si1–O3", "group": "O(O)", "length_ang": 1.858, "bond_order": 0.41, "charge": -0.55, "hydrogen_bonds_accepted": 1, "angle_from_the_leaving_atom": 72}, {"atoms": "Si1–H11", "group": "H", "length_ang": 1.495, "bond_order": 0.91, "charge": -0.18, "angle_from_the_leaving_atom": 123}, {"atoms": "Si1–H12", "group": "H", "length_ang": 1.534, "bond_order": 0.8, "charge": -0.25, "angle_from_the_leaving_atom": 89}, {"atoms": "Si1–H13", "group": "H", "length_ang": 1.494, "bond_order": 0.92, "charge": -0.18, "angle_from_the_leaving_atom": 122}], "other_changing_bonds": [{"atoms": "Sn2–O3", "length_ang": 2.77, "bond_order": 0.13}, {"atoms": "O3–O4", "length_ang": 1.569, "bond_order": 0.81}, {"atoms": "O3–H24", "length_ang": 1.714, "bond_order": 0.1}]}, "the products' complex"], "barrier_at_25_C_kJ_per_mol": {"ωB97M-V": 107.1, "PBE0-D3(BJ)": 93.7, "r²SCAN-D4": 69.7, "LC-ωPBE-D3(BJ)": 122.1, "ωB97M-V in C-PCM": 117.1}}, "a_third_path": {"mechanism": "oxidation in several steps", "points": ["the reactants' complex", "held point 1", "intermediate 1", {"point": "held point 2", "what": "No lower saddle was found for this part, in which Si1–Sn2 breaks. In its place this is the structure relaxed with Si1–Sn2 held apart, from which DFT falls to the bonded side when it's let go.", "force_left_on_that_bond_eV_per_ang": 0.07, "free_energy_at_25_C_kJ_per_mol": {"ωB97M-V": 91.4, "PBE0-D3(BJ)": 93.6, "r²SCAN-D4": 82.6, "LC-ωPBE-D3(BJ)": 112.4, "ωB97M-V in C-PCM": 99.1}, "energy_without_thermal_terms_by_ωB97M-V_kJ_per_mol": 47.4, "centre": "Si1", "centre's_charge": 0.99, "centre's_neighbours": [{"atoms": "Si1–Sn2", "group": "SnH₃, which leaves", "length_ang": 4.098, "bond_order": 0.04, "charge": -0.21}, {"atoms": "Si1–O3", "group": "O(O)", "length_ang": 1.717, "bond_order": 0.65, "charge": -0.52, "hydrogen_bonds_accepted": 0, "angle_from_the_leaving_atom": 147}, {"atoms": "Si1–H11", "group": "H", "length_ang": 1.473, "bond_order": 0.94, "charge": -0.14, "angle_from_the_leaving_atom": 64}, {"atoms": "Si1–H12", "group": "H", "length_ang": 1.477, "bond_order": 0.93, "charge": -0.15, "angle_from_the_leaving_atom": 103}, {"atoms": "Si1–H13", "group": "H", "length_ang": 1.475, "bond_order": 0.92, "charge": -0.16, "angle_from_the_leaving_atom": 60}], "other_imaginary_modes_counted_as_real_per_cm": ["51i", "15i"]}, {"point": "intermediate 2", "what": "an intermediate with the bond broken and a new group on the centre", "molecules": "SiC₂H₆O₃ + SnH₃⁻ + H₃O⁺ + 2 H₂O", "free_energy_at_25_C_kJ_per_mol": {"ωB97M-V": 87.4, "PBE0-D3(BJ)": 80.5, "r²SCAN-D4": 68.4, "LC-ωPBE-D3(BJ)": 108.8, "ωB97M-V in C-PCM": 94.4}, "energy_without_thermal_terms_by_ωB97M-V_kJ_per_mol": 33.5, "centre": "Si1", "centre's_charge": 0.83, "centre's_neighbours": [{"atoms": "Si1–Sn2", "group": "SnH₃, which leaves", "length_ang": 3.51, "bond_order": 0.12, "charge": 0.12}, {"atoms": "Si1–O3", "group": "O(O)", "length_ang": 1.828, "bond_order": 0.46, "charge": -0.52, "hydrogen_bonds_accepted": 1, "angle_from_the_leaving_atom": 160}, {"atoms": "Si1–H11", "group": "H", "length_ang": 1.481, "bond_order": 0.9, "charge": -0.17, "angle_from_the_leaving_atom": 79}, {"atoms": "Si1–H12", "group": "H", "length_ang": 1.482, "bond_order": 0.92, "charge": -0.17, "angle_from_the_leaving_atom": 101}, {"atoms": "Si1–H13", "group": "H", "length_ang": 1.478, "bond_order": 0.91, "charge": -0.18, "angle_from_the_leaving_atom": 82}]}, {"point": "saddle 3", "what": "Between the two ends of its descents, Sn2–O3 forms, O3–O4 breaks and H22 moves from O8 to O7.", "unstable_mode_per_cm": "142i", "that_mode_mostly_changes": ["Sn2–O3", "O3–O4"], "free_energy_at_25_C_kJ_per_mol": {"ωB97M-V": 111.6, "PBE0-D3(BJ)": 103.4, "r²SCAN-D4": 85.7, "LC-ωPBE-D3(BJ)": 136.4, "ωB97M-V in C-PCM": 117.4}, "energy_without_thermal_terms_by_ωB97M-V_kJ_per_mol": 63.2, "centre": "Si1", "centre's_charge": 0.93, "centre's_neighbours": [{"atoms": "Si1–Sn2", "group": "SnH₃, which leaves", "length_ang": 3.413, "bond_order": 0.16, "charge": -0.03}, {"atoms": "Si1–O3", "group": "O(O)", "length_ang": 1.732, "bond_order": 0.64, "charge": -0.52, "hydrogen_bonds_accepted": 0, "angle_from_the_leaving_atom": 65}, {"atoms": "Si1–H11", "group": "H", "length_ang": 1.484, "bond_order": 0.89, "charge": -0.17, "angle_from_the_leaving_atom": 165}, {"atoms": "Si1–H12", "group": "H", "length_ang": 1.474, "bond_order": 0.92, "charge": -0.16, "angle_from_the_leaving_atom": 72}, {"atoms": "Si1–H13", "group": "H", "length_ang": 1.476, "bond_order": 0.92, "charge": -0.16, "angle_from_the_leaving_atom": 84}], "other_changing_bonds": [{"atoms": "Sn2–O3", "length_ang": 3.098, "bond_order": 0.07}, {"atoms": "O3–O4", "length_ang": 1.508, "bond_order": 0.91}]}, "the products' complex"], "barrier_at_25_C_kJ_per_mol": {"ωB97M-V": 111.6, "PBE0-D3(BJ)": 103.4, "r²SCAN-D4": 85.7, "LC-ωPBE-D3(BJ)": 136.4, "ωB97M-V in C-PCM": 117.4}}, "net_reaction": {"about": "That bond's reaction with the neutral reagent, between separate molecules in the continuum with no explicit water, each at 1 mol/L but for water, which is pure. The path's own products may differ from these, as by taking up water. Against eight measured equilibria, ωB97M-V's net reactions are 28 kJ/mol (109%) too favourable for the four in which HF replaces a borate's OH, and 6 (47%) off on average for the rest.", "smiles": "CC(=O)OO + [SiH3][SnH3] >> CC(=O)O + [SiH3][O][SnH3]", "free_energy_at_25_C_kJ_per_mol": {"ωB97M-V": -424.2, "PBE0-D3(BJ)": -399.9, "r²SCAN-D4": -406.8, "LC-ωPBE-D3(BJ)": -420.0, "CCSD(T)": -433.7, "ωB97M-V in C-PCM": -415.5}, "energy_without_thermal_terms_by_ωB97M-V_kJ_per_mol": -428.7}, "starts_in_the_search": 5958, "series": ["MH₃–M′H₃, in which what changes is the elements M and M′", "SiH₃–SnH₃ with each etchant"], "structures_ang": {"the separate cluster": ["Si -0.126 -1.094 -0.735", "Sn 0.119 1.036 0.696", "H -1.520 -1.230 -1.232", "H 0.788 -1.042 -1.906", "H 0.206 -2.301 0.067", "H -0.261 2.438 -0.220", "H 1.726 1.204 1.277", "H -0.932 0.989 2.053"], "the reactants' complex": ["Si -0.520 0.438 -2.721", "Sn -1.578 -1.495 -1.387", "O 0.748 0.450 2.598", "O -0.627 0.742 2.336", "C -0.818 1.459 1.206", "C -2.265 1.802 1.037", "O 0.079 1.785 0.456", "O 0.926 -1.996 1.703", "O 2.726 1.059 -0.019", "O 2.394 -1.607 -0.538", "H 0.906 0.633 -2.364", "H -1.260 1.704 -2.488", "H -0.597 0.117 -4.172", "H -3.203 -1.738 -1.896", "H -1.608 -1.213 0.302", "H -0.730 -2.964 -1.659", "H 3.281 1.175 0.767", "H -2.906 1.241 1.727", "H -2.381 2.882 1.223", "H -2.552 1.600 -0.005", "H 0.035 -2.245 1.409", "H 1.459 -1.926 0.866", "H 1.820 1.306 0.273", "H 0.823 -0.508 2.260", "H 3.255 -2.052 -0.522", "H 2.593 -0.647 -0.395"], "held point 1": ["Si 2.447 0.189 0.760", "Sn 1.156 -1.689 2.055", "O 0.606 0.787 0.431", "O 0.599 1.967 -0.426", "C 0.112 1.758 -1.646", "C 0.226 2.982 -2.505", "O -0.375 0.699 -2.025", "O -2.216 -0.636 -0.694", "O -1.874 0.684 1.438", "O -1.644 -3.114 -0.371", "H 2.631 0.163 -0.721", "H 2.737 1.493 1.425", "H 3.797 -0.475 1.098", "H 2.196 -2.393 3.248", "H -0.315 -1.352 2.895", "H 0.755 -3.036 1.032", "H -0.908 0.797 1.218", "H -0.784 3.269 -2.836", "H 0.813 2.720 -3.399", "H 0.701 3.816 -1.976", "H -2.179 -0.153 0.227", "H -1.469 -0.217 -1.219", "H -1.988 -1.628 -0.550", "H -0.826 -3.176 0.159", "H -1.881 0.126 2.232", "H -2.318 -3.580 0.151"], "intermediate 1": ["Si 0.696 0.981 1.099", "Sn 3.529 -0.207 1.563", "O -1.038 1.215 0.788", "O -1.235 2.264 -0.183", "C -1.643 1.806 -1.378", "C -1.917 2.934 -2.322", "O -1.779 0.624 -1.642", "O -1.884 -2.093 1.827", "O 1.259 -2.285 -0.989", "O -1.205 -1.724 -0.614", "H 0.415 -0.143 2.012", "H 1.122 2.261 1.695", "H 1.173 0.735 -0.274", "H 3.240 -1.806 0.774", "H 5.070 0.066 0.704", "H 4.294 -0.934 3.003", "H 1.927 -2.073 -0.300", "H -3.001 2.950 -2.522", "H -1.396 2.731 -3.268", "H -1.605 3.901 -1.910", "H -1.476 -1.430 2.409", "H -2.841 -1.987 1.957", "H 1.370 -3.233 -1.166", "H -1.395 -0.781 -0.907", "H -1.477 -1.840 0.369", "H -0.202 -1.932 -0.725"], "saddle 1": ["Si 0.360 1.698 1.789", "Sn 1.610 -0.489 2.660", "O -0.822 0.315 1.453", "O -2.163 0.812 0.891", "C -2.350 0.513 -0.378", "C -3.670 1.011 -0.896", "O -1.554 -0.109 -1.079", "O 0.733 -1.251 -0.808", "O 2.767 0.319 -0.894", "O 0.849 -2.721 -2.924", "H 1.636 2.480 2.162", "H -0.566 2.428 2.707", "H 0.285 2.199 0.380", "H 3.174 -0.559 1.897", "H 1.028 -2.117 2.572", "H 2.006 -0.270 4.338", "H -0.148 -0.743 -0.794", "H -4.263 0.142 -1.221", "H -3.480 1.643 -1.776", "H -4.225 1.577 -0.138", "H 0.314 -2.373 -3.656", "H 0.759 -1.827 -1.650", "H 1.514 -0.589 -0.842", "H 3.177 0.278 -0.012", "H 0.501 -3.614 -2.763", "H 2.529 1.252 -1.017"], "the products' complex": ["Si -1.384 1.745 -1.139", "Sn -1.051 -1.460 -2.217", "O -1.408 0.117 -0.962", "O 1.450 0.885 0.970", "C 1.885 0.184 0.058", "C 2.685 0.728 -1.090", "O 1.694 -1.119 -0.004", "O -2.038 -0.799 1.547", "O 0.222 -2.262 1.796", "O -0.492 1.015 2.954", "H -2.475 2.205 -2.042", "H -0.095 2.215 -1.710", "H -1.580 2.370 0.193", "H -0.919 -2.753 -1.124", "H -2.443 -1.496 -3.202", "H 0.375 -1.025 -3.039", "H -1.876 -0.480 0.626", "H 3.662 0.222 -1.128", "H 2.161 0.502 -2.032", "H 2.823 1.810 -0.987", "H -1.652 -0.088 2.109", "H -0.659 -1.800 1.744", "H 1.128 -1.487 0.760", "H 0.530 -2.118 2.705", "H -0.759 1.946 2.936", "H 0.218 0.942 2.278"], "saddle 2": ["Si -2.240 0.702 -1.437", "Sn 0.072 1.006 -2.781", "O -0.866 0.116 -0.332", "O -1.373 -0.347 1.079", "C -0.722 0.220 2.077", "C -1.280 -0.191 3.415", "O 0.221 0.994 1.953", "O 2.351 1.099 0.283", "O 0.487 -2.200 -0.661", "O 2.792 -1.265 -0.381", "H -2.728 1.679 -0.416", "H -2.986 1.298 -2.637", "H -2.967 -0.602 -1.397", "H 1.198 2.149 -2.115", "H 1.042 -0.379 -3.132", "H -0.323 1.676 -4.334", "H 2.127 1.592 -0.527", "H -1.682 0.709 3.907", "H -2.071 -0.945 3.323", "H -0.455 -0.578 4.032", "H 2.629 -0.254 -0.090", "H 1.516 1.087 0.816", "H 0.219 -2.758 0.087", "H -0.071 -1.378 -0.596", "H 3.271 -1.714 0.338", "H 1.839 -1.715 -0.476"], "held point 2": ["Si 0.396 1.290 1.227", "Sn 3.963 -0.609 1.904", "O -1.209 1.182 0.626", "O -1.416 2.225 -0.348", "C -1.772 1.734 -1.557", "C -2.060 2.848 -2.512", "O -1.849 0.547 -1.802", "O -1.740 -2.021 1.844", "O 1.391 -1.903 -0.896", "O -1.123 -1.711 -0.631", "H 0.372 0.194 2.211", "H 0.596 2.618 1.843", "H 1.327 1.070 0.104", "H 2.660 -1.756 1.358", "H 4.851 -0.841 0.353", "H 4.863 -1.970 2.672", "H 1.895 -1.836 -0.047", "H -3.130 2.801 -2.770", "H -1.477 2.675 -3.428", "H -1.823 3.829 -2.085", "H -1.004 -1.745 2.415", "H -2.488 -1.466 2.118", "H 1.644 -2.762 -1.272", "H -1.398 -0.807 -0.966", "H -1.377 -1.796 0.358", "H -0.092 -1.794 -0.719"], "intermediate 2": ["Si 0.993 0.876 1.118", "Sn 4.422 0.128 1.104", "O -0.818 0.657 0.996", "O -1.439 1.734 0.276", "C -1.739 1.436 -0.997", "C -2.395 2.595 -1.681", "O -1.509 0.360 -1.524", "O -1.911 -1.765 1.645", "O 1.598 -2.671 -0.631", "O -0.879 -2.037 -0.676", "H 1.012 -0.415 1.844", "H 0.985 2.149 1.878", "H 1.231 0.984 -0.336", "H 2.729 0.927 1.349", "H 4.605 1.136 -0.379", "H 3.580 -1.152 0.136", "H 2.287 -2.031 -0.336", "H -1.802 2.849 -2.573", "H -2.481 3.468 -1.023", "H -3.394 2.276 -2.016", "H -1.746 -0.795 1.591", "H -2.875 -1.870 1.643", "H 1.726 -3.451 -0.067", "H -1.021 -1.089 -0.986", "H -1.288 -2.062 0.268", "H 0.130 -2.237 -0.622"], "saddle 3": ["Si -0.217 1.718 1.092", "Sn 0.943 -1.167 2.499", "O -1.277 0.354 0.963", "O -2.571 0.810 0.339", "C -2.762 0.305 -0.881", "C -4.101 0.705 -1.426", "O -1.954 -0.389 -1.476", "O 0.339 -1.575 -1.122", "O 2.214 -0.065 -1.747", "O 3.897 0.132 0.338", "H -0.882 2.726 0.229", "H 1.117 1.437 0.532", "H -0.151 2.237 2.472", "H 2.747 -1.161 2.400", "H 0.835 -2.417 1.186", "H 0.914 -2.424 3.771", "H 0.505 -1.897 -0.188", "H -3.940 1.211 -2.390", "H -4.649 1.362 -0.740", "H -4.680 -0.213 -1.611", "H 3.495 -0.331 1.105", "H -0.530 -1.065 -1.131", "H 1.140 -0.923 -1.389", "H 2.850 0.022 -0.982", "H 3.991 1.052 0.633", "H 2.727 -0.444 -2.478"]}, "run_times": ["search by a learned potential (OrbMol-v2) plus a model of solvation (26 atoms): 570 s on 32 vCPUs (AMD EPYC).", "convergence of saddles, with the descents to their ends, by B3LYP-D4 in C-PCM water, in PySCF, 8 runs (26 atoms): 267 to 4,186 s each on 8 vCPUs (AMD EPYC, Intel Xeon).", "relaxation of the lowest candidates by B3LYP-D4 in C-PCM water, in PySCF, 5 runs (26 atoms): 117 to 528 s each on 8 vCPUs (AMD EPYC).", "vibrations by B3LYP-D4 in C-PCM water, in PySCF, 11 runs (18 to 26 atoms): 214 to 1,009 s each on 16 vCPUs (AMD EPYC, Intel Xeon).", "def2-TZVPD single points in PySCF, in four functionals in SMD water, and in ωB97M-V also in C-PCM and a vacuum, 16 runs (8 to 26 atoms): 44 to 1,204 s each on 4 vCPUs (AMD EPYC, Intel Xeon).", "search by a learned potential (OrbMol-v2) plus a model of solvation, 3 runs (18 to 26 atoms): 284 to 936 s each on 16 vCPUs (AMD EPYC).", "relaxed scan of a bond by B3LYP-D4 in C-PCM water, in PySCF (26 atoms): 395 s on 8 vCPUs (AMD EPYC).", "search by a learned potential (OrbMol-v2) plus a model of solvation, 4 runs (8 to 9 atoms): 18 to 279 s each on 4 vCPUs (AMD EPYC).", "relaxation of the lowest candidates by B3LYP-D4 in C-PCM water, in PySCF, 5 runs (8 to 18 atoms): 22 to 246 s each on 4 vCPUs (AMD EPYC).", "vibrations by B3LYP-D4 in C-PCM water, in PySCF, 4 runs (8 to 9 atoms): 50 to 65 s each on 4 vCPUs (AMD EPYC)."]}